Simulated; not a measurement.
{"formula": "Fr2OsCl6", "space_group": "Fm-3m", "property": "magnetocrystalline anisotropy and orbital moments", "method": {"name": "r²SCAN with spin–orbit coupling, in the projected form, by second variation, and then self-consistently", "program": "dft", "known_error": "Our tests hardly cover such a crystal, and so don't give its error. r²SCAN has no unique form for spins that can tilt. On 60 random magnets with small cells, in the DFT code but with older PAW data and coarser k-meshes, the spin–orbit part in its multicollinear form, which we trust less, differed from the projected form's by a median of 21%, and had the other sign for 6."}, "notes": ["These values belong to the calculated collinear order, which may well not be the real one, and another order would have others.", "With 4d and 5d ions we have set three insulators against measurements, whose sizes are uncertain by a factor of two or three. For SrRu₂O₆ and NaOsO₃ r²SCAN gave the measured easy axis, but a smaller size, by up to about five times, or fifteen with canting left out. For (NH₄)₂ReF₆, with rubidium standing in for its ammonium, it gave about twice the size that a powder's susceptibility suggests, and the other sign.", "The anisotropy is for 0 K, and includes the dipolar energy. We haven't tested the orbital moments against measurements.", "The remaining notes are on the crystal's structure and ground state.", "Nearly all the compounds of Fr from which the hull is built are copies of like elements' compounds, so a missing competing phase is likelier than usual.", "Without a U, the gap in r²SCAN+rVV10 of a compound with moments on an open d shell can be several times too narrow.", "r²SCAN+rVV10 can choose the wrong magnetic order, or give one to a crystal that really has none."], "caution": "The crystal's structure or ground state is in some doubt; see the notes after the results.", "structure": {"cell": {"a": 10.289}, "sites": [["Fr", "8c", 0.25, 0.25, 0.25], ["Os", "4a", 0, 0, 0], ["Cl", "24e", 0.2281, 0, 0]], "relaxed_in": "r²SCAN+rVV10", "starting_structure": "a guess, made by putting other elements into another crystal's structure, with its cell estimated from like compounds, by learned potentials and a fit to DFT's volumes"}, "values": {"anisotropy_constant_MJ_per_m3": -1.94, "anisotropy_energy_meV_per_magnetic_atom": -3.3, "easy_plane_at_right_angles_to": "[1 −1 −1]", "direction_is_clear_of_the_known_error": null, "spin_magnetisation_T": 0.09, "orbital_moments_μB": {"spins along [1 −1 −1]": {"Os": 0.003, "Cl": 0.011}, "spins along [110]": {"Os": 0.285, "Cl": 0.022}}}, "ground_state": {"method": "r²SCAN+rVV10", "program": "dft", "energy_above_hull_meV_per_atom": 0, "magnetic_order": "ferromagnetic"}, "notes_on_the_results": {"notes": ["These values may be far off, even in sign, since it is an insulator whose Os has 3 of one spin's d orbitals, and 1 of the other's, over 80% full. If its 4d or 5d ion has four d electrons, as its orbitals' occupations suggest, spin–orbit coupling may really cancel the moment.", "Spin–orbit coupling is added to the collinear state by second variation, and then self-consistently. In r²SCAN the spin moments within atomic spheres are Os 1.21, Cl 0.05 μB. Without spin–orbit coupling, and on a rough k-mesh, the gap is about 0.5 eV. With the coupling, the narrowest in the self-consistent runs is 0.33 eV.", "The spins come out lying in the plane at right angles to [1 −1 −1]. Along [1 −1 −1] they cost 3.29 meV per magnetic atom more, so K = −1.94 MJ/m³, to within about 0.25 from the k-points and their smearing. The order has less symmetry than the crystal, and these directions are for one of its domains.", "In meV per magnetic atom, the energy along [110] less that along [1 −1 −1] is made of −70.78 from spin–orbit coupling in second variation, +67.49 from making it self-consistent and +0.00 from the dipolar fields between the atoms (without a sample's shape). Half the change in each element's spin–orbit energy is Fr +5.31, Os −81.17, Cl −1.44. That splits what two elements cause together equally between them, and would add up to the first part if second order were exact.", "Orbital moments are means over a site's atoms, projected on orthogonalised (Löwdin) atomic orbitals, in second variation, and positive where parallel to the atom's spin.", "The anisotropy field 2|K|/M would be 56.8 T, but no field, magnetic hardness or energy product is given as a value where μ₀M is under 0.2 T.", "The dipolar part is summed over the spin density of the run without spin–orbit coupling. It leaves out each atom's field on itself, taking an atom to be all the points that lie nearest to it.", "In its projected form, r²SCAN sees the spin density only along the direction that is being tested, so a tilt of the spins away from that direction has no exchange field.", "The finest k-mesh has 1,000 points, with a smearing of 0.1 eV. The directions are compared by their free energies at that smearing. Summing the second variation by tetrahedra, which have no smearing but converge more slowly with the k-mesh, would make the whole energy along [110] less that along [1 −1 −1] −4.13 meV per magnetic atom, in place of −3.29. The PAW data and the cutoff, of 594 eV, are the defaults of the DFT code.", "The remaining notes are on the crystal's structure and ground state.", "A distortion to a lower symmetry shifts atoms by up to 0.01 Å, which is averaged out in the structure that is given.", "The ground state leaves out spin–orbit coupling, which is strong on Os, and can change or remove the moments, and with them the order and any gap.", "By the formula's charges, its Os has four 5d electrons, and in an octahedron spin–orbit coupling usually leaves such an ion with no moment (J = 0). So the real crystal may well have no moments on Os, and no order of them. In our tests K₂OsBr₆ and Ba₂YIrO₆ kept their moments even with the coupling, though both are really non-magnetic (Warzanowski et al., doi:10.1103/PhysRevB.108.125120, 2023; and Hammerath et al., arXiv:1707.06027, 2017)."]}, "run_times": {"this_property": ["r²SCAN single point, 2 runs (9 atoms, spin-polarised): 21 s (5×5×5 k-mesh) and 24 s (4×4×4 k-mesh) on 16 vCPUs (Intel Xeon).", "NumPy and SciPy, dipolar sum over the spin density: 8 s on 16 vCPUs (Intel Xeon).", "r²SCAN single point with force-theorem magnetic anisotropy, continued from the converged state (9 atoms, 5×5×5 k-mesh, 10×10×10 k-mesh for the non-self-consistent bands, spin-polarised): 3.6 min on 16 vCPUs (Intel Xeon).", "r²SCAN+SOC single point, 2 runs (9 atoms, 10×10×10 k-mesh, non-collinear): 3.0 to 20 min each on 16 vCPUs (Intel Xeon).", "r²SCAN+SOC single point, with a descent to any lower state, 2 runs (9 atoms, 10×10×10 k-mesh, non-collinear): 10 to 30 min each on 16 vCPUs (Intel Xeon).", "Together these used 18 vCPU-hours."]}}